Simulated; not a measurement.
{"material": "amorphous Si₅₁Al₂₃B₁₆Ca₁₀ oxynitride with 29% N", "family": "silicate glasses and oxynitrides", "design": {"base": "Si", "second": "Ca", "second_percent": 10, "third": "Al", "third_percent": 23, "fourth": "B", "fourth_percent": 16, "nitrogen": 29}, "nominal_atomic_percent": {"Al": 9.24, "B": 6.43, "Ca": 4.02, "N": 17.35, "O": 42.48, "Si": 20.49}, "method": "The learned potential PET-MAD-S 1.6 cooled 6 melts of about 99 atoms (starting temperature 3800 to 4400 K) at 110 to 120 K/ps, with its pressure corrected to DFT's, to 45% of their starting temperature, and then to 300 K in a few ps. r²SCAN+rVV10 then relaxed each glass's atoms and volume at 0 K. Springs kept the hot anions from pairing. So fast a quench leaves more disorder than a real glass has, and the composition may really crystallise or unmix. VASP then calculated the cells in r²SCAN+rVV10 at one k-point, without spin. A cell counts as relaxed if no force is over 0.15 eV/Å. A learned potential proposes how the ions follow a strain or a field, and directions in which it slides are pinned. That can leave one cell's modulus a fifth too high. The moduli are Voigt's averages, an upper bound. Neighbours are counted within 1.32 times the cation's usual distance to its three nearest anions, and their means are over the cations. The mean bond length averages each kind of bond's median. The formation energy is from the elements' crystals and molecules, whose runs had their own cutoff and k-meshes, with no correction. The electrons' responses are plain r²SCAN's. The spectrum is of independent electrons on a finer mesh, with the empty bands raised by HSE06's shift. Tauc's line is fitted where α is 30,000 to 200,000 per cm, and no gap is given where it ends well below the cells' lowest transitions. The index is at 633 nm, from ε∞ in a finite field, with that spectrum's dispersion.", "check_against_measurements": {"summary": "Against measurements on dense films and bulk glasses of oxides and oxynitrides, this method's mean error, and its root-mean-square error in a change, were: density 1% low and 5% (45 cases); Young's modulus 18% low and 21% (29 cases); index 1% high and 3% (34 cases); dielectric constant κ 3% low and 37% (76 cases); Tauc gap 13% low and 23% (31 cases, and 1 with no value). Over amorphous materials of all sorts, they were 1% high and 2% for 50 bond lengths, and 1% high and 13% for 53 coordination numbers. No formation energy or thermal conductivity was compared.", "properties": {"density": {"bar": "met", "least_change_taken_as_resolved": "12%"}, "Young's modulus": {"bar": "missed, with an error in a change of 21% (23% among films), against a bar of 11% and 64% for predicting no change", "least_change_taken_as_resolved": "26%"}, "refractive index": {"bar": "missed, with an error in a change of 4.1% among films, against a bar of 3.5% and 19% for predicting no change", "least_change_taken_as_resolved": "7%"}, "dielectric constant κ": {"bar": "missed, with an error in a change of 37% (45% among films), against a bar of 15% and 90% for predicting no change", "least_change_taken_as_resolved": "45%"}, "Tauc gap": {"bar": "missed, with an error in a change of 23%, against a bar of 9% and 39% for predicting no change", "least_change_taken_as_resolved": "26%"}, "mean bond length": {"bar": "missed, with an error in a change of 2.7% among films, against a bar of 2% and 22% for predicting no change", "least_change_taken_as_resolved": "4%"}, "mean coordination number": {"bar": "missed, with an error in a change of 13% (15% among films), against a bar of 10% and 69% for predicting no change", "least_change_taken_as_resolved": "17%"}}}, "caution": "Some of these results are doubtful; see the notes after them.", "density_g_per_cm3": {"mean": 2.684, "standard_error": 0.034, "cells": 6}, "youngs_modulus_gpa": {"mean": 115.3, "standard_error": 5.098, "cells": 6}, "refractive_index": {"mean": 1.691, "standard_error": 0.014, "cells": 4}, "static_dielectric_constant": {"mean": 7.479, "standard_error": 0.351, "cells": 4}, "tauc_gap_ev": {"mean": 5.242, "standard_error": 0.197, "cells": 4}, "mean_coordination": {"mean": 4.121, "standard_error": 0.031, "cells": 6}, "mean_bond_length_angstrom": {"mean": 1.795, "standard_error": 0.005, "cells": 6}, "formation_energy_ev_per_atom": {"mean": -2.416, "standard_error": 0.007, "cells": 6}, "reuss_lower_bound_on_youngs_modulus_gpa": 103.628, "neighbours": {"Al": {"N": {"number": 1.364, "median_distance_angstrom": 1.875}, "O": {"number": 2.818, "median_distance_angstrom": 1.782}}, "B": {"N": {"number": 1.368, "median_distance_angstrom": 1.455}, "O": {"number": 1.684, "median_distance_angstrom": 1.392}}, "Ca": {"N": {"number": 1.333, "median_distance_angstrom": 2.582}, "O": {"number": 4.958, "median_distance_angstrom": 2.464}}, "N": {"Al": {"number": 0.728, "median_distance_angstrom": 1.875}, "B": {"number": 0.505, "median_distance_angstrom": 1.455}, "Ca": {"number": 0.311, "median_distance_angstrom": 2.582}, "Si": {"number": 1.689, "median_distance_angstrom": 1.707}}, "O": {"Al": {"number": 0.613, "median_distance_angstrom": 1.782}, "B": {"number": 0.253, "median_distance_angstrom": 1.392}, "Ca": {"number": 0.47, "median_distance_angstrom": 2.464}, "Si": {"number": 1.241, "median_distance_angstrom": 1.637}}, "Si": {"N": {"number": 1.426, "median_distance_angstrom": 1.707}, "O": {"number": 2.574, "median_distance_angstrom": 1.637}}}, "spectrum": {"note": "Near and below the gap it includes the defect states that so fast a quench leaves.", "photon_energy_ev": [4.2, 4.7, 5.2, 5.7, 6.2, 6.7, 7.2, 7.7, 8.2], "epsilon_2": [0.001, 0.004, 0.016, 0.071, 0.206, 0.402, 0.673, 0.987, 1.45]}, "notes_on_the_results": {"known_limit": "Over the 6 cells of amorphous Si₅₁Al₂₃B₁₆Ca₁₀ oxynitride with 29% N, 2 of the 38 B atoms have only two neighbours. The learned potential's fast quench often leaves such atoms, so boron's coordination here, and the properties that depend on it, needn't be a real glass's.", "remarks": ["HSE06's highest filled and lowest empty levels at Γ, which may be a defect's, lie 4.72, 4.84, 4.09, 4.77 eV apart in the cells. It puts the six levels on each side of the gap 1.01 eV further apart, on average, than r²SCAN does.", "Tauc's line is fitted to the cells' mean r²SCAN spectrum of independent electrons, raised by that much, where α is 30,000 to 200,000 cm⁻¹. α first reaches 10,000 cm⁻¹ at 5.70 eV and 100,000 cm⁻¹ at 7.05 eV.", "The cells' own indices are 1.690, 1.664, 1.731, 1.679, and those cells' mean density is 2.666 g/cm³."]}, "run_times": ["melt and quench on the learned potential PET-MAD-S 1.6 (with VASP's single points, to correct its pressure), 6 runs (97 to 102 atoms): 6,095 to 7,608 s each on 4 vCPUs (AMD EPYC).", "r²SCAN+rVV10 relaxation in VASP, 6 runs (97 to 102 atoms): 194 to 420 s each on 16 vCPUs (AMD EPYC, Intel Xeon).", "r²SCAN response to a field in VASP, 4 runs (97 to 102 atoms): 770 to 1,255 s each on 16 vCPUs (AMD EPYC).", "r²SCAN+rVV10 force constants in VASP, 4 runs (97 to 102 atoms): 368 to 760 s each on 16 vCPUs (AMD EPYC, Intel Xeon).", "r²SCAN+rVV10 elastic constants in VASP, 6 runs (97 to 102 atoms): 667 to 954 s each on 16 vCPUs (AMD EPYC, Intel Xeon).", "HSE06 levels in VASP, 4 runs (97 to 102 atoms): 125 to 153 s each on 16 vCPUs (AMD EPYC).", "r²SCAN optical spectrum in VASP, 4 runs (97 to 102 atoms): 553 to 581 s each on 16 vCPUs (AMD EPYC)."]}